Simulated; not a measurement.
{"formula": "TlAgV2O6", "space_group": "C2/c", "property": "dielectric response", "method": {"name": "r²SCAN perturbation theory, at 0 K", "program": "dft", "known_error": "In our tests against measurements, in r²SCAN, electronic permittivities under 5, in transition metals' compounds, were typically 10% off (4 crystals), and static ones under 20 were 4% off (85, mostly measured at room temperature)."}, "notes": ["The indices and the reflectance, at normal incidence, hold well below the gap and above the vibrations, and the polarisability is by Clausius and Mossotti's relation. A single permittivity is a mean over directions, and the single index and the reflectance follow from the mean electronic permittivity. The principal indices are listed lowest first, and the birefringence is their spread.", "Tensors have x along a and y in the plane of a and b, and a Born tensor is that of the atom at its site's listed position, with a row for each direction of the field. An element's sites are numbered in the structure's order.", "The listed frequencies are harmonic, at Γ and transverse, with each degenerate set given once. Stability away from Γ wasn't calculated.", "The values leave out spin–orbit coupling.", "The remaining notes are on the crystal's structure and ground state.", "r²SCAN puts Cu's and Ag's filled d levels too high, so such a compound's gap is typically 0.8 to 1.5 eV too narrow, and can close."], "structure": {"cell": {"a": 10.743, "b": 10.184, "c": 5.839, "beta": 103.48}, "sites": [["Tl", "4e", 0, 0.2142, 0.25], ["Ag", "4e", 0, 0.6063, 0.25], ["V", "8f", 0.2139, 0.0822, 0.7834], ["O", "8f", 0.127, 0.4234, 0.1501], ["O", "8f", 0.1553, 0.0115, 0.0198], ["O", "8f", 0.1628, 0.2339, 0.7308]], "relaxed_in": "r²SCAN", "starting_structure": "a measured one from the Crystallography Open Database"}, "values": {"static_permittivity": 11.0, "electronic_permittivity": 4.62, "ionic_permittivity": 6.41, "refractive_index": 2.15, "principal_refractive_indices": [2.093, 2.123, 2.233], "birefringence": 0.139, "reflectance_below_the_gap": 0.133, "electronic_polarisability_Å3_per_formula_unit": 20.3, "static_permittivity_tensor": [[10.8, 0, 0.6], [0, 9.71, 0], [0.6, 0, 12.6]], "electronic_permittivity_tensor": [[4.74, 0, 0.3], [0, 4.51, 0], [0.3, 0, 4.63]], "born_charges_e": [{"site": "Tl", "mean": 1.88, "tensor": [[1.92, 0, 0.17], [0, 2.05, 0], [0.13, 0, 1.68]]}, {"site": "Ag", "mean": 1.31, "tensor": [[1.43, 0, 0.14], [0, 1.39, 0], [0.15, 0, 1.12]]}, {"site": "V", "mean": 3.97, "tensor": [[3.52, -0.74, -0.1], [0.48, 3.55, -0.02], [-0.23, -0.1, 4.85]]}, {"site": "O1", "mean": -1.66, "tensor": [[-2.96, -0.23, -0.39], [-0.35, -1.05, -0.08], [-0.45, 0.02, -0.97]]}, {"site": "O2", "mean": -2.33, "tensor": [[-1.14, -0.36, 0.72], [-0.42, -1.79, 1.6], [0.81, 1.86, -4.07]]}, {"site": "O3", "mean": -1.58, "tensor": [[-1.09, 1.37, -0.39], [0.68, -2.43, 0.32], [-0.27, 0.53, -1.21]]}], "infrared_active_frequencies_cm-1": [29, 57, 58, 72, 74, 104, 124, 137, 153, 164, 202, 217, 237, 254, 313, 326, 329, 343, 364, 487, 550, 670, 790, 869, 890, 919, 936], "permittivity_that_each_adds": [0.41, 0.02, 0.89, 0.82, 0.99, 0.56, 0.52, 0.29, 0.07, 0.02, 0.01, 0.01, 0.03, 0.02, 0.19, 0.01, 0.01, 0.01, 0.03, 0.04, 0.0, 0.85, 0.19, 0.27, 0.04, 0.08, 0.02], "other_optical_frequencies_cm-1": [24, 41, 43, 55, 60, 62, 73, 87, 111, 124, 145, 172, 177, 217, 227, 227, 242, 305, 329, 343, 358, 361, 509, 562, 670, 805, 883, 885, 911, 931], "highest_polar_longitudinal_frequency_cm-1": 961}, "ground_state": {"method": "r²SCAN", "program": "dft", "energy_above_hull_meV_per_atom": 0, "magnetic_order": "none"}, "notes_on_the_results": {"notes": ["Of the 6.41 that the ions add to the mean permittivity, 0.99 comes from the vibration at 74 cm⁻¹ (kinetic energy 41% Tl, 35% O and 25% V), 0.89 from that at 58 cm⁻¹ (59% Tl, 15% Ag, 14% O and 12% V) and 0.85 from that at 670 cm⁻¹ (80% O and 20% V). The lowest vibration that adds 0.1 or more is at 29 cm⁻¹ (45% Tl, 36% Ag and 15% O), and adds 0.41. The polar vibrations' mean frequency, weighted by what each adds and taken over inverse squares, is 73 cm⁻¹.", "The lowest optical vibration's kinetic energy is 72% Tl and 12% V, and the highest one's 76% O and 24% V.", "The structure's symmetry forbids piezoelectricity."]}, "run_times": {"this_property": ["r²SCAN DFPT Γ-point phonons, permittivity and Born charges with their ground state (20 atoms, 48 k-points, further k-points of its own for the field's response): 66 s on 16 vCPUs (AMD EPYC)."]}}